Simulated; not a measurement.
{"formula": "Sr5Al2As6", "space_group": "Pbam", "property": "surface energy and band edges", "of": {"face": "(0 1 0)", "terminations": ["Sr, with Sr at 0.16 Å and As at 1.25 Å beneath it as cut", "Sr, with As at 1.09 Å beneath it as cut"]}, "method": {"name": "r²SCAN+rVV10 on a slab, with HSE06 for the band edges that are marked so", "program": "dft", "known_error": "In our tests on ten faces, ionisation energies were on average 0.4 eV off in HSE06 and 0.8 in r²SCAN, and up to 1.1 and 1.7 too low (MgO), and seven faces' affinities 0.3 and 0.4 eV off on average, and up to 0.9 and 1.2; the surface energy is untested."}, "notes": ["The band edges given are the crystal's own.", "Broken As–As bonds may be left dangling, and a face that rebonds can have a far lower energy and other band edges.", "The surface stress is rough: in our test on one face of a metal, it went from 0.8 to 1.9 N/m with the mesh and the thickness.", "The cut parts a slightly buckled plane of atoms, and a face that ends in the whole plane can have very different values.", "The cut breaks 17.6 Sr–As (3.19 to 3.40 Å) and 2.0 As–As (2.52 Å) bonds per nm², for the two new faces together.", "The slab's two sides differ, so its energy and stress are their means, and any pair of numbers is in the order of the terminations.", "The slab is bare and stoichiometric. A learned potential (PET-OMat) chose its cut and starting positions, from which r²SCAN+rVV10 relaxed it, with its middle held. A reconstruction may have been missed."], "caution": "Some of these results are doubtful; see the notes after them.", "values": {"mean_surface_energy_J_per_m2": 0.94, "ionisation_energy_eV": [1.86, 2.06], "electron_affinity_eV": [1.37, 1.56], "ionisation_energy_hse06_eV": [1.95, 1.99], "electron_affinity_hse06_eV": [1.13, 1.16], "work_function_eV": [1.83, 2.03], "mean_tensile_surface_stress_averaged_over_directions_N_per_m": -0.2, "outer_atoms_move_out_from_slab_middle_A": [{"Sr": -0.26}, {"Sr": 0.41}]}, "structure": {"cell": {"a": 11.975, "b": 13.699, "c": 4.267}, "sites": [["Sr", "2a", 0, 0, 0], ["Sr", "4g", 0.0879, 0.2535, 0], ["Sr", "4g", 0.1747, 0.5118, 0], ["Al", "4h", 0.1741, 0.7094, 0.5], ["As", "4g", 0.1607, 0.8096, 0], ["As", "4h", 0.0097, 0.4085, 0.5], ["As", "4h", 0.1613, 0.1005, 0.5]], "relaxed_in": "r²SCAN+rVV10", "starting_structure": "a calculated one from the Alexandria database", "slab": {"atoms": 52, "thickness_A": 27.4, "surface_cell": {"a": 4.27, "b": 11.98, "gamma": 90.0}}}, "ground_state": {"method": "r²SCAN+rVV10", "program": "dft", "energy_above_hull_meV_per_atom": 19, "magnetic_order": "none"}, "notes_on_the_results": {"notes": ["Relaxing forms new As–As bonds of 2.68 Å in place of severed ones.", "The slab has next to no gap, because its faces have states of their own or charge passes between them. Moments or a larger reconstruction could open a gap and lower the energy.", "HSE06 was run on a mesh that is coarse for a slab with no gap, so its band edges are less sure.", "Another cut of this face gives 0.88 J/m².", "The remaining notes are on the crystal's structure and ground state.", "In r²SCAN+rVV10, a gap as narrow as this crystal's is often half the real one, or less."]}, "run_times": {"this_property": ["The learned potential PET-OMat, first guess at the structure, which DFT may not use (26 atoms): 8 s on 4 vCPUs (AMD EPYC).", "The learned potential PET-OMat, screening and relaxations of candidate slabs, 4 runs: from 83 s (at most 128 atoms, 1 face) to 9.7 min (at most 128 atoms, 13 faces) on 16 vCPUs (AMD EPYC), summing to 19 min.", "r²SCAN+rVV10 relaxation in a fixed cell, 14 runs (cell with vacuum): from 37 s (52 atoms, 6 k-points, 6 steps) to 13 min (156 atoms, 6 k-points, 5 steps) on 16 vCPUs, summing to 45 min.", "r²SCAN+rVV10 single point, 29 runs: from 20 s (52 atoms, 6 k-points, cell with vacuum) to 16 min (156 atoms, 21 k-points, cell with vacuum) on 16 vCPUs, summing to 76 min.", "r²SCAN+rVV10 single point with band energies, 4 runs: from 8 s (26 atoms, 32 k-points, bands at 1 k-point) to 16 min (156 atoms, 15 k-points, bands at 9 k-points, cell with vacuum) on 16 vCPUs, summing to 29 min.", "r²SCAN+rVV10 single point with band energies (26 atoms, 24 k-points, bands at 1 k-point): 15 s on 4 vCPUs (AMD EPYC).", "HSE06 single point with band energies (26 atoms, 12 k-points, bands at 3 k-points): 64 s on 32 vCPUs (Intel Xeon).", "HSE06 single point, 5 runs (cell with vacuum): from 3.6 min to 16 min (both of those: 104 atoms, 2 k-points) on 16 vCPUs, summing to 35 min.", "Together these used 55 vCPU-hours.", "These runs were for 6 cuts of its faces together."]}}